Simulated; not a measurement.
{"formula": "HfZrPd", "space_group": "P4/mmm", "property": "plasma frequency and Fermi velocity", "method": {"name": "r²SCAN", "program": "The DFT code and BoltzTraP2 26.3.1", "known_error": "In our tests on 28 metals, its plasma frequencies missed the measured ones by 13% in the median and were mostly too high, most of all in the magnets Fe and FeSn, at 1.7 and 2.6 times the measured."}, "notes": ["BoltzTraP2 interpolated the bands from 424 irreducible k-points. The sums over the Fermi surface are at 300 K, without spin–orbit coupling. The plasma frequency is Drude's, unscreened. All electrons are taken to have one mean free path λ, which isn't calculated. Correlations that make electrons heavier are left out."], "structure": {"cell": {"a": 3.305, "c": 10.788}, "sites": [["Hf", "2g", 0, 0, 0.3449], ["Zr", "2h", 0.5, 0.5, 0.1596], ["Pd", "1a", 0, 0, 0], ["Pd", "1d", 0.5, 0.5, 0.5]], "relaxed_in": "r²SCAN", "starting_structure": "a calculated one from the Open Quantum Materials Database"}, "values": {"plasma_frequency_eV": 4.39, "rms_fermi_velocity_1e5_m_per_s": 5.03, "resistivity_times_mean_free_path_1e-16_ohm_m2": 13.4, "lowest_plasma_frequency_eV": 3.81, "highest_plasma_frequency_eV": 4.66, "resistivity_times_mean_free_path_along_best_axis_1e-16_ohm_m2": 12.1, "resistivity_times_mean_free_path_along_worst_axis_1e-16_ohm_m2": 17.1}, "ground_state": {"method": "r²SCAN", "program": "dft", "energy_above_hull_meV_per_atom": 0, "magnetic_order": "none"}, "notes_on_the_results": {"notes": ["The plasma frequency is 4.66 eV in the ab plane and 3.81 along c, with a root mean square of 4.39. On their own k-mesh, these sums have 0.57 states per eV and atom at the Fermi level.", "The resistivity times λ is 12.1 × 10⁻¹⁶ Ω m² in the ab plane and 17.1 along c, with a harmonic mean of 13.4."]}, "run_times": {"this_property": ["r²SCAN single point with band energies, 2 runs (6 atoms, 392 k-points): 26 s (bands at 72 k-points) and 37 s (bands at 180 k-points) on 4 vCPUs (Intel Xeon).", "r²SCAN single point with band energies, 3 runs (6 atoms, 392 k-points): from 11 s (bands at 424 k-points) to 25 s (bands at 320 k-points) on 16 vCPUs (Intel Xeon), summing to 48 s.", "BoltzTraP2, band interpolation and Boltzmann transport, 3 runs (6 atoms, 5 bands): from 4 s (180 irreducible k-points) to 5 s (72 irreducible k-points) on 4 vCPUs (Intel Xeon), summing to 13 s.", "Together these used 18 vCPU-minutes."]}}